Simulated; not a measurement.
{"material": "β-Al₁.₂₅Ga₀.₇₅O₃/β-Ga₂O₃ on β-Al₀.₇₅Ga₁.₂₅O₃(−201)", "family": "junctions of β-Ga₂O₃'s alloys", "design": {"substrate": "beta-Al0.75Ga1.25O3", "face": "-201", "first": "beta-Al1.25Ga0.75O3", "second": "beta-Ga2O3"}, "junction": "β-Al₁.₂₅Ga₀.₇₅O₃/β-Ga₂O₃ on β-Al₀.₇₅Ga₁.₂₅O₃(−201)", "structure": "β-gallia", "substrate": "β-Al₀.₇₅Ga₁.₂₅O₃", "face": "(−201)", "method": {"program": "dft", "version": "0.2.0 for most permittivities and relaxations of superlattices", "settings": "PAW at 520 eV. Each layer is relaxed in r²SCAN as a strained bulk crystal. Its band edges are those of a dielectric-dependent hybrid, which is PBE0 with its share of exact exchange set once to the inverse of the layer's electronic permittivity in r²SCAN. r²SCAN adds the shifts from a finer k-mesh and from spin–orbit coupling. The potentials at the atoms of an r²SCAN superlattice line up the two layers, whose middles are held while the interfaces relax, and the barriers are the mean of its two interfaces'."}, "check_against_measurements": {"summary": "The barrier for electrons was compared with 10 measured junctions of β-(Al,Ga)₂O₃ on β-Ga₂O₃ (Bhuiyan et al., 2020, 2021 and 2023; Wakabayashi et al., 2018), each a valence offset from photoemission plus measured gaps, with up to 52% Al, which was rounded to eighths. Its mean error was 0.07 eV in a value and 0.12 eV in a change between two junctions, but nine of the ten come from one laboratory and are uncertain by 0.15 to 0.2 eV, and four are on (100), which isn't offered here since its calculated value depends by up to 0.2 eV on where the alloy's cell is cut. The barrier for holes, on which the type of alignment rests, failed its check, and the face's effect, alloys with In or more Al, other substrates and the gaps are unchecked.", "properties": {"barrier for electrons": {"bar": "met", "least_change_taken_as_resolved": "0.2 eV"}}, "failed": {"barrier for holes": "an error in a change of 0.133 eV, against a bar of 0.06 and 0.125 for predicting no change"}}, "warnings": "An alloy is one small ordered cell, the interfaces are undoped, and the atoms don't vibrate. Whether a layer could be grown, or would relax its strain, separate or take another structure, is untested.", "definitions": "The barrier for electrons is the second layer's conduction edge less the first's, and that for holes is the first's valence edge less the second's. Of the four methods, the last is the result, and the only one that the check against measurements speaks of. The substrate only sets the lattice in the plane. Strain is positive under tension, against a lattice that in an alloy is interpolated linearly between calculated ones.", "barriers_from_the_first_layer_into_the_second_eV": {"r²SCAN": {"electrons": -0.987, "holes": 0.01}, "HSE06": {"electrons": -0.923, "holes": -0.014}, "dielectric-dependent hybrid": {"electrons": -1.081, "holes": -0.287}, "that hybrid with spin–orbit coupling": {"electrons": -1.081, "holes": -0.287}}, "calculated_alignment": "straddling (type I)", "layers": [{"material": "β-Al₁.₂₅Ga₀.₇₅O₃", "is_an_ordered_model_of_an_alloy": true, "strains_along_the_cell_vectors_in_the_plane_percent": [0.95, 1.12], "principal_strains_in_the_plane_percent": [0.95, 1.12], "strain_along_the_growth_percent": -0.71, "mean_bonds_A": {"Al–O": 1.942, "Al–O in tetrahedra": 1.789, "Ga–O in tetrahedra": 1.843}, "electronic_permittivity_r2scan": 3.26, "share_of_exact_exchange": 0.307, "orbitals_of_the_edges_r2scan": {"valence": {"O 2p": 0.978, "Al 3p": 0.007, "Ga 4p": 0.007}, "conduction": {"O 2s": 0.307, "O 2p": 0.063, "Al 3s": 0.243, "Ga 4s": 0.376, "Ga 4p": 0.006}}, "gap_eV": {"r²SCAN": 4.116, "HSE06": 5.239, "dielectric-dependent hybrid": 6.578, "that hybrid with spin–orbit coupling": 6.578}, "structure_before_relaxing_A": {"symbols": ["O", "O", "O", "O", "O", "O", "O", "O", "O", "O", "O", "O", "Al", "Al", "Al", "Al", "Al", "Ga", "Ga", "Ga"], "cell": [[14.530355, 0.0, 0.0], [0.0, 2.991, 0.0], [3.336202, 0.0, 4.565992]], "positions": [[3.237707, 0.0, 0.99082], [10.502885, 1.4955, 0.99082], [12.866811, 0.0, 1.004518], [5.601634, 1.4955, 1.004518], [8.09115, 0.0, 1.209988], [15.356327, 1.4955, 1.209988], [9.775408, 0.0, 3.356004], [2.51023, 1.4955, 3.356004], [4.999746, 0.0, 3.561474], [12.264924, 1.4955, 3.561474], [14.62885, 0.0, 3.575172], [7.363673, 1.4955, 3.575172], [4.960338, 0.0, 0.027396], [12.225516, 1.4955, 0.027396], [12.90622, 0.0, 4.538596], [5.641042, 1.4955, 4.538596], [14.507061, 0.0, 1.757907], [7.241884, 1.4955, 1.757907], [3.359496, 0.0, 2.808085], [10.624674, 1.4955, 2.808085]]}, "structure_after_relaxing_A": {"symbols": ["O", "O", "O", "O", "O", "O", "O", "O", "O", "O", "O", "O", "Al", "Al", "Al", "Al", "Al", "Ga", "Ga", "Ga"], "cell": [[14.530355, 0.0, 0.0], [0.0, 2.991, 0.0], [3.400135, 0.0, 4.561492]], "positions": [[3.249731, -0.0, 0.975117], [10.560641, 1.4955, 0.95568], [12.936346, -0.0, 0.956943], [5.588854, 1.4955, 0.971198], [8.166638, -0.0, 1.159987], [15.351067, 1.4955, 1.208008], [9.768862, 0.0, 3.393295], [2.50846, 1.4955, 3.375712], [5.050371, 0.0, 3.629187], [12.335211, 1.4955, 3.589908], [14.666368, -0.0, 3.541921], [7.382665, 1.4955, 3.599613], [4.925892, -0.0, 0.010716], [12.233141, 1.4955, 0.01435], [13.009988, -0.0, 4.526999], [5.695576, 1.4955, 4.581751], [14.534619, -0.0, 1.736166], [7.260431, 1.4955, 1.732517], [3.40831, 0.0, 2.832239], [10.671735, 1.4955, 2.823607]]}}, {"material": "β-Ga₂O₃", "is_an_ordered_model_of_an_alloy": false, "strains_along_the_cell_vectors_in_the_plane_percent": [-1.4, -1.58], "principal_strains_in_the_plane_percent": [-1.58, -1.4], "strain_along_the_growth_percent": 1.17, "mean_bonds_A": {"Ga–O": 1.984, "Ga–O in tetrahedra": 1.837}, "electronic_permittivity_r2scan": 3.75, "share_of_exact_exchange": 0.267, "orbitals_of_the_edges_r2scan": {"valence": {"O 2p": 0.987, "Ga 3d": 0.008}, "conduction": {"O 2s": 0.322, "O 2p": 0.009, "Ga 4s": 0.652, "Ga 4p": 0.017}}, "gap_eV": {"r²SCAN": 3.139, "HSE06": 4.302, "dielectric-dependent hybrid": 5.209, "that hybrid with spin–orbit coupling": 5.21}, "structure_before_relaxing_A": {"symbols": ["O", "O", "O", "O", "O", "O", "O", "O", "O", "O", "O", "O", "Ga", "Ga", "Ga", "Ga", "Ga", "Ga", "Ga", "Ga"], "cell": [[14.530355, 0.0, 0.0], [0.0, 2.991, 0.0], [3.457627, 0.0, 4.73315]], "positions": [[3.264056, 0.0, 1.027094], [10.529234, 1.4955, 1.027094], [12.893525, 0.0, 1.041293], [5.628347, 1.4955, 1.041293], [8.123327, 0.0, 1.254285], [15.388505, 1.4955, 1.254285], [9.864655, 0.0, 3.478865], [2.599477, 1.4955, 3.478865], [5.094457, 0.0, 3.691857], [12.359635, 1.4955, 3.691857], [14.723926, 0.0, 3.706056], [7.458748, 1.4955, 3.706056], [4.961067, 0.0, 0.028399], [12.226244, 1.4955, 0.028399], [13.026915, 0.0, 4.704751], [5.761738, 1.4955, 4.704751], [14.55381, 0.0, 1.822263], [7.288632, 1.4955, 1.822263], [3.434172, 0.0, 2.910887], [10.69935, 1.4955, 2.910887]]}, "structure_after_relaxing_A": {"symbols": ["O", "O", "O", "O", "O", "O", "O", "O", "O", "O", "O", "O", "Ga", "Ga", "Ga", "Ga", "Ga", "Ga", "Ga", "Ga"], "cell": [[14.530355, 0.0, 0.0], [0.0, 2.991, 0.0], [3.385148, 0.0, 4.745493]], "positions": [[3.241927, 0.0, 1.023039], [10.507105, 1.4955, 1.023039], [12.870599, 0.0, 1.058849], [5.605421, 1.4955, 1.058849], [8.100633, 0.0, 1.255758], [15.365811, 1.4955, 1.255758], [9.81487, 0.0, 3.489735], [2.549692, 1.4955, 3.489735], [5.044904, 0.0, 3.686644], [12.310082, 1.4955, 3.686644], [14.673576, 0.0, 3.722454], [7.408399, 1.4955, 3.722454], [4.978464, 0.0, 0.01005], [12.243641, 1.4955, 0.01005], [12.93704, 0.0, 4.735443], [5.671862, 1.4955, 4.735443], [14.509825, 0.0, 1.867754], [7.244648, 1.4955, 1.867754], [3.405678, 0.0, 2.877739], [10.670855, 1.4955, 2.877739]]}}], "superlattice": {"thicknesses_A": {"β-Al₁.₂₅Ga₀.₇₅O₃": 13.7, "β-Ga₂O₃": 14.2}, "atoms_held": [1, 4, 7, 10, 13, 16, 19, 22, 25, 28, 31, 34, 37, 40, 43, 46, 49, 52, 55, 58, 61, 64, 67, 70, 73, 76, 79, 82, 85, 88, 91, 94, 97, 100, 103, 106, 109, 112, 115, 118], "structure_before_relaxing_A": {"symbols": ["O", "O", "O", "O", "O", "O", "O", "O", "O", "O", "O", "O", "O", "O", "O", "O", "O", "O", "O", "O", "O", "O", "O", "O", "O", "O", "O", "O", "O", "O", "O", "O", "O", "O", "O", "O", "Al", "Al", "Al", "Al", "Al", "Al", "Al", "Al", "Al", "Al", "Al", "Al", "Al", "Al", "Al", "Ga", "Ga", "Ga", "Ga", "Ga", "Ga", "Ga", "Ga", "Ga", "O", "O", "O", "O", "O", "O", "O", "O", "O", "O", "O", "O", "O", "O", "O", "O", "O", "O", "O", "O", "O", "O", "O", "O", "O", "O", "O", "O", "O", "O", "O", "O", "O", "O", "O", "O", "Ga", "Ga", "Ga", "Ga", "Ga", "Ga", "Ga", "Ga", "Ga", "Ga", "Ga", "Ga", "Ga", "Ga", "Ga", "Ga", "Ga", "Ga", "Ga", "Ga", "Ga", "Ga", "Ga", "Ga"], "cell": [[14.530355, 0.0, 0.0], [0.0, 2.991, 0.0], [5.825494, 0.0, 27.920955]], "positions": [[3.249731, 0.0, 0.975117], [6.649866, 0.0, 5.536609], [10.050001, 0.0, 10.098101], [10.560641, 1.4955, 0.95568], [13.960776, 1.4955, 5.517172], [2.830556, 1.4955, 10.078664], [12.936346, 0.0, 0.956943], [1.806126, 0.0, 5.518435], [5.206261, 0.0, 10.079927], [5.588854, 1.4955, 0.971198], [8.988989, 1.4955, 5.53269], [12.389124, 1.4955, 10.094182], [8.166638, 0.0, 1.159987], [11.566773, 0.0, 5.721479], [14.966908, 0.0, 10.282971], [0.820712, 1.4955, 1.208008], [4.220847, 1.4955, 5.7695], [7.620982, 1.4955, 10.330992], [9.768862, 0.0, 3.393295], [13.168997, 0.0, 7.954787], [16.569132, 0.0, 12.516279], [2.50846, 1.4955, 3.375712], [5.908595, 1.4955, 7.937204], [9.30873, 1.4955, 12.498696], [5.050371, 0.0, 3.629187], [8.450506, 0.0, 8.190679], [11.850641, 0.0, 12.752171], [12.335211, 1.4955, 3.589908], [15.735346, 1.4955, 8.1514], [4.605126, 1.4955, 12.712892], [14.666368, 0.0, 3.541921], [3.536148, 0.0, 8.103413], [6.936283, 0.0, 12.664905], [7.382665, 1.4955, 3.599613], [10.7828, 1.4955, 8.161105], [14.182935, 1.4955, 12.722597], [4.925892, 0.0, 0.010716], [8.326027, 0.0, 4.572208], [11.726162, 0.0, 9.1337], [12.233141, 1.4955, 0.01435], [1.102921, 1.4955, 4.575842], [4.503056, 1.4955, 9.137334], [13.009988, 0.0, 4.526999], [16.410123, 0.0, 9.088491], [5.279903, 0.0, 13.649983], [5.695576, 1.4955, 4.581751], [9.095711, 1.4955, 9.143243], [12.495846, 1.4955, 13.704735], [14.534619, 0.0, 1.736166], [3.404399, 0.0, 6.297658], [6.804534, 0.0, 10.85915], [7.260431, 1.4955, 1.732517], [10.660566, 1.4955, 6.294009], [14.060701, 1.4955, 10.855501], [3.40831, 0.0, 2.832239], [6.808445, 0.0, 7.393731], [10.20858, 0.0, 11.955223], [10.671735, 1.4955, 2.823607], [14.07187, 1.4955, 7.385099], [2.94165, 1.4955, 11.946591], [13.442332, 0.0, 14.707515], [16.82748, 0.0, 19.453008], [5.682273, 0.0, 24.198501], [6.177155, 1.4955, 14.707515], [9.562303, 1.4955, 19.453008], [12.947451, 1.4955, 24.198501], [8.540649, 0.0, 14.743325], [11.925797, 0.0, 19.488818], [15.310945, 0.0, 24.234311], [15.805826, 1.4955, 14.743325], [4.660619, 1.4955, 19.488818], [8.045767, 1.4955, 24.234311], [3.770683, 0.0, 14.940234], [7.155831, 0.0, 19.685727], [10.540979, 0.0, 24.43122], [11.035861, 1.4955, 14.940234], [14.421009, 1.4955, 19.685727], [17.806157, 1.4955, 24.43122], [5.48492, 0.0, 17.174211], [8.870068, 0.0, 21.919704], [12.255216, 0.0, 26.665197], [12.750097, 1.4955, 17.174211], [16.135245, 1.4955, 21.919704], [19.520393, 1.4955, 26.665197], [15.245309, 0.0, 17.37112], [18.630457, 0.0, 22.116613], [7.48525, 0.0, 26.862106], [7.980132, 1.4955, 17.37112], [11.36528, 1.4955, 22.116613], [14.750428, 1.4955, 26.862106], [10.343626, 0.0, 17.40693], [13.728774, 0.0, 22.152423], [17.113922, 0.0, 26.897916], [17.608804, 1.4955, 17.40693], [6.463597, 1.4955, 22.152423], [9.848745, 1.4955, 26.897916], [15.178869, 0.0, 13.694526], [4.033662, 0.0, 18.440019], [7.41881, 0.0, 23.185512], [7.913691, 1.4955, 13.694526], [11.298839, 1.4955, 18.440019], [14.683987, 1.4955, 23.185512], [8.60709, 0.0, 18.419919], [11.992238, 0.0, 23.165412], [15.377386, 0.0, 27.910905], [15.872267, 1.4955, 18.419919], [19.257415, 1.4955, 23.165412], [8.112208, 1.4955, 27.910905], [10.179875, 0.0, 15.55223], [13.565023, 0.0, 20.297723], [16.950171, 0.0, 25.043216], [17.445053, 1.4955, 15.55223], [6.299846, 1.4955, 20.297723], [9.684994, 1.4955, 25.043216], [13.606083, 0.0, 16.562215], [16.991231, 0.0, 21.307708], [5.846024, 0.0, 26.053201], [6.340905, 1.4955, 16.562215], [9.726053, 1.4955, 21.307708], [13.111201, 1.4955, 26.053201]]}, "structure_after_relaxing_A": {"symbols": ["O", "O", "O", "O", "O", "O", "O", "O", "O", "O", "O", "O", "O", "O", "O", "O", "O", "O", "O", "O", "O", "O", "O", "O", "O", "O", "O", "O", "O", "O", "O", "O", "O", "O", "O", "O", "Al", "Al", "Al", "Al", "Al", "Al", "Al", "Al", "Al", "Al", "Al", "Al", "Al", "Al", "Al", "Ga", "Ga", "Ga", "Ga", "Ga", "Ga", "Ga", "Ga", "Ga", "O", "O", "O", "O", "O", "O", "O", "O", "O", "O", "O", "O", "O", "O", "O", "O", "O", "O", "O", "O", "O", "O", "O", "O", "O", "O", "O", "O", "O", "O", "O", "O", "O", "O", "O", "O", "Ga", "Ga", "Ga", "Ga", "Ga", "Ga", "Ga", "Ga", "Ga", "Ga", "Ga", "Ga", "Ga", "Ga", "Ga", "Ga", "Ga", "Ga", "Ga", "Ga", "Ga", "Ga", "Ga", "Ga"], "cell": [[14.530355, 0.0, 0.0], [0.0, 2.991, 0.0], [5.825494, 0.0, 27.920955]], "positions": [[3.289096, 0.0, 0.949023], [6.649866, 0.0, 5.536609], [10.053056, 0.0, 10.098205], [10.601834, 1.4955, 0.962663], [13.960776, 1.4955, 5.517172], [2.832387, 1.4955, 10.070003], [12.952641, 0.0, 0.939054], [1.806126, 0.0, 5.518435], [5.198973, -0.0, 10.080366], [5.590882, 1.4955, 0.924778], [8.988989, 1.4955, 5.53269], [12.389437, 1.4955, 10.098416], [8.118311, -0.0, 1.174502], [11.566773, 0.0, 5.721479], [14.967091, 0.0, 10.290669], [0.784731, 1.4955, 1.218471], [4.220847, 1.4955, 5.7695], [7.620789, 1.4955, 10.340929], [9.766861, -0.0, 3.392023], [13.168997, 0.0, 7.954787], [16.61165, 0.0, 12.499505], [2.508803, 1.4955, 3.363399], [5.908595, 1.4955, 7.937204], [9.356221, 1.4955, 12.505146], [5.049601, -0.0, 3.621063], [8.450506, 0.0, 8.190679], [11.869314, 0.0, 12.776014], [12.337676, 1.4955, 3.590824], [15.735346, 1.4955, 8.1514], [4.58803, 1.4955, 12.756628], [14.665881, 0.0, 3.549011], [3.536148, 0.0, 8.103413], [6.877122, -0.0, 12.664442], [7.376385, 1.4955, 3.604759], [10.7828, 1.4955, 8.161105], [14.158112, 1.4955, 12.73613], [4.952228, -0.0, -0.048874], [8.326027, 0.0, 4.572208], [11.728667, 0.0, 9.134096], [12.272137, 1.4955, -0.007663], [1.102921, 1.4955, 4.575842], [4.499607, 1.4955, 9.130789], [13.010769, 0.0, 4.529843], [16.410123, 0.0, 9.088491], [5.236775, 0.0, 13.702871], [5.692307, 1.4955, 4.580346], [9.095711, 1.4955, 9.143243], [12.504797, 1.4955, 13.736644], [14.520775, -0.0, 1.74687], [3.404399, 0.0, 6.297658], [6.795354, -0.0, 10.860718], [7.223369, 1.4955, 1.742111], [10.660566, 1.4955, 6.294009], [14.060638, 1.4955, 10.869664], [3.409074, -0.0, 2.808403], [6.808445, 0.0, 7.393731], [10.249003, 0.0, 11.953305], [10.673175, 1.4955, 2.822882], [14.07187, 1.4955, 7.385099], [2.966483, 1.4955, 11.932716], [13.409743, -0.0, 14.732413], [16.82748, 0.0, 19.453008], [5.678107, -0.0, 24.200352], [6.144849, 1.4955, 14.701855], [9.562303, 1.4955, 19.453008], [12.944293, 1.4955, 24.20767], [8.531882, 0.0, 14.757759], [11.925797, 0.0, 19.488818], [15.317852, 0.0, 24.233138], [15.814773, 1.4955, 14.782696], [4.660619, 1.4955, 19.488818], [8.043704, 1.4955, 24.231303], [3.823401, 0.0, 14.923203], [7.155831, 0.0, 19.685727], [10.538071, -0.0, 24.421694], [11.07489, 1.4955, 14.932709], [14.421009, 1.4955, 19.685727], [17.804369, 1.4955, 24.422555], [5.48721, 0.0, 17.173816], [8.870068, 0.0, 21.919704], [12.211342, -0.0, 26.679154], [12.751411, 1.4955, 17.187716], [16.135245, 1.4955, 21.919704], [19.474461, 1.4955, 26.664849], [15.246879, 0.0, 17.379089], [18.630457, 0.0, 22.116613], [7.462772, -0.0, 26.84641], [7.978723, 1.4955, 17.370794], [11.36528, 1.4955, 22.116613], [14.760104, 1.4955, 26.826317], [10.345133, -0.0, 17.398155], [13.728774, 0.0, 22.152423], [17.170038, 0.0, 26.899294], [17.616434, 1.4955, 17.399992], [6.463597, 1.4955, 22.152423], [9.872107, 1.4955, 26.884447], [15.156384, 0.0, 13.751684], [4.033662, 0.0, 18.440019], [7.416295, -0.0, 23.185311], [7.876409, 1.4955, 13.717137], [11.298839, 1.4955, 18.440019], [14.686211, 1.4955, 23.191498], [8.607602, -0.0, 18.416982], [11.992238, 0.0, 23.165412], [15.422743, 0.0, 27.859503], [15.876032, 1.4955, 18.420696], [19.257415, 1.4955, 23.165412], [8.1036, 1.4955, 27.882856], [10.198042, 0.0, 15.538154], [13.565023, 0.0, 20.297723], [16.957637, 0.0, 25.044726], [17.488081, 1.4955, 15.539951], [6.299846, 1.4955, 20.297723], [9.684517, 1.4955, 25.031039], [13.606014, 0.0, 16.585093], [16.991231, 0.0, 21.307708], [5.805409, -0.0, 26.057135], [6.341416, 1.4955, 16.562237], [9.726053, 1.4955, 21.307708], [13.085185, 1.4955, 26.067686]]}}, "run_times": ["r²SCAN relaxation of a strained layer in the DFT code, 2 runs (20 atoms): 29 to 47 s each on 16 vCPUs (AMD EPYC).", "r²SCAN bands and permittivity of a strained layer in the DFT code, 2 runs (20 atoms): 46 to 59 s each on 16 vCPUs (AMD EPYC).", "r²SCAN, HSE06, dielectric-dependent hybrid and spin–orbit levels of a strained layer in the DFT code, 2 runs (20 atoms): 56 to 63 s each on 16 vCPUs (AMD EPYC, Intel Xeon).", "r²SCAN relaxation of the superlattice (120 atoms): 83 s on 16 vCPUs (Intel Xeon)."]}